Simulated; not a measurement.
{"step": "Al(CH3CH(CH2)CH3)Cl* → AlCl* + CH3CH(CH2)CH3*", "abbreviations": {"CH3CH(CH2)CH3": "isobutyl, C4H9"}, "face": "RuAl(100)", "about": "Part of a network of reactions for the thermal atomic layer deposition of RuAl on itself. The slab was cut from the crystal at rev-vdW-DF2's lattice (a = 2.993 Å), and is 8.8 Å thick, with its lowest 57% of atoms held and Al outermost. In rev-vdW-DF2 it had the lowest surface energy of 8 endings of 5 low-index faces that aren't polar, each in its smallest cell, at chemical potentials midway between those of the film's equilibria with its two neighbouring solids. In rev-vdW-DF2's tests of this slab with Cl, CO and an adatom, a finer k-mesh than the energies' moved an energy of adsorption by up to 0.02 eV (0.9%), a wider cell (where the site was the same) by 0.02 eV (0.9%), and more held layers by 0.02 eV (1.2%), where the percentages are of those energies' mean size.", "method": "Plane-wave PAW DFT in our DFT code. rev-vdW-DF2 made the structures and vibrations, from starts that learned potentials proposed, and r²SCAN+rVV10, optB88-vdW and RPBE are single points on those structures. optB88-vdW is close kin to rev-vdW-DF2, so their agreement shows little, and RPBE has no dispersion, so it binds large fragments too weakly. A star marks what is adsorbed. Each fragment is alone in its cell on a clean face, where a film that grows is crowded and rough. Energies are electronic, with no zero-point energy unless they say so. The slab is Al48Ru36, with its lowest 48 atoms held, in a cell of 1.07 nm² by 27.5 Å, with a dipole correction. Its k-mesh is 2×2 shifted for structures and 3×3 for energies, which are extrapolated from a Gaussian smearing of 0.2 eV. Each energy had a search for lower electronic states. rev-vdW-DF2's also tested for a magnet, and the other methods have spin only where it found one. Wavenumbers are with the slab held still, so by the reduced mass the stretch of a bond to one of its atoms is too low, by up to about half where that atom is much the lighter. Reactants and products are each at their lowest found, and apart, from runs that aren't among those timed here. Atoms count as bonded within 1.22 times the sum of their covalent radii plus 0.1 Å, and hollows of different stacking aren't told apart.", "search": "The learned potential PET-MAD began 18 scans and 40 guesses with the bonds half made, and refined the lowest, which it also tried at 24 other places. Another learned potential climbed from 32 copies of the lowest tops. DFT tried 5 of the lowest paths, and a lower one may exist. Moves between sites and conformers are taken to be faster than the step. One calculator jumped between all these structures, which is the likely cause of any warning on its trajectory's energy.", "known_errors": ["Against 15 barriers of small molecules on Ru, Rh, Ir and NiAl, derived from measurements (three are those of functionals that match molecular beams, one of them RPBE), the mean absolute error was 0.41 eV (46% of the mean size) in rev-vdW-DF2, 0.50 (55%) in r²SCAN+rVV10, 0.35 (39%) in optB88-vdW and 0.16 (18%) in RPBE. On average rev-vdW-DF2 put the 7 from the gas 0.56 eV (77%) too low, the 5 splittings on the surface 0.29 eV (31%) too low and the 3 recombinations 0.28 eV (22%) too high. In rev-vdW-DF2, 29 differences between them of over 0.2 eV (0.87 on average) were 58% off, and 86% had the right sign. So rev-vdW-DF2 missed our pass mark (0.2 eV and 25%, with differences under 50% off and 85% right in sign). RPBE met it. Trends between faces are barely tested. No measured case had a halogen, a precursor or a large ligand, or was on Mo or a silicide.", "In all 26 whole reactions that were checked against tabulated enthalpies (of metal halides, carbonyls and RuO₄), all four methods put the way from the gaseous precursor to the film too far uphill, by a mean 1.6 to 1.9 eV a molecule (47% to 57% of the mean size). Their spread doesn't show this error, and how it's shared among the steps is unknown.", "A random 162 steps were searched again on PET-MAD alone, about three times as hard and from another seed. In rev-vdW-DF2 its top was over 0.1 eV lower (about 14% of a typical barrier) in 24, and that much higher in 11. Only 10 of the lower ones were converged saddles that lead to the products, and those were at most 0.5 eV lower.", "As a test of the program alone, VASP made r²SCAN+rVV10 single points on the same structures for 1099 steps of smaller fragments without spin. Its barriers differed from our DFT code's by a mean 0.004 eV (0.6% of their mean size), and by at most 0.03."], "outcome": "The top is a saddle that was converged on DFT's forces, with a negative curvature along its mode. DFT relaxations from its two sides gave the structures before and after it. Those could stop at 0.05 eV/Å, so either may be a shelf and no true minimum.", "top_above_the_reactants_eV": {"rev-vdW-DF2": 0.78, "r²SCAN+rVV10": 1.01, "optB88-vdW": 0.81, "RPBE": 0.91, "range": "0.23 eV, 26% of their mean size (0.23 eV without RPBE)"}, "reaction_energy_eV": {"rev-vdW-DF2": 0.3, "r²SCAN+rVV10": 0.66, "optB88-vdW": 0.29, "RPBE": 0.29, "range": "0.37 eV, 96% of their mean size (0.37 eV without RPBE)", "signs": "agree"}, "rates": {"about": "By transition-state theory, at kT/h over the highest in free energy of the top and the two sides, with no tunnelling, diffusion or count of equivalent paths. Where two fragments meet, a constant is per site, and is to be multiplied by both coverages. The adsorbate's atoms vibrate harmonically on a rigid slab, with imaginary modes and those under 50 cm⁻¹ raised to that, which understates the entropy of what is loosely bound.", "°C": [200, 300, 400], "forward": {"rev-vdW-DF2_zero_point_change_to_the_top_eV": -0.05, "rev-vdW-DF2_prefactor_over_the_top_at_300_°C_per_s": "6.0e+12", "log10_rate_constant_per_s": {"rev-vdW-DF2": [5.0, 6.4, 7.4], "r²SCAN+rVV10": [2.5, 4.3, 5.6], "optB88-vdW": [4.7, 6.2, 7.2], "RPBE": [3.7, 5.3, 6.4], "range": [2.5, 2.1, 1.8], "range_without_RPBE": [2.5, 2.1, 1.8]}}, "backward": {"rev-vdW-DF2_zero_point_change_to_the_top_eV": -0.01, "rev-vdW-DF2_prefactor_over_the_top_at_300_°C_per_s": "1.9e+12", "log10_rate_constant_per_s": {"rev-vdW-DF2": [7.2, 8.1, 8.7], "r²SCAN+rVV10": [8.6, 9.3, 9.7], "optB88-vdW": [6.9, 7.8, 8.5], "RPBE": [5.8, 7.0, 7.8], "range": [2.8, 2.3, 1.9], "range_without_RPBE": [1.7, 1.5, 1.2]}}}, "in_rev-vdW-DF2": {"apart": {"Al(CH3CH(CH2)CH3)Cl*": "Al to 4 Al and 1 Ru; Cl to 1 Al", "AlCl*": "Al to 2 Al; Cl to 1 Al", "CH3CH(CH2)CH3*": "C to 1 Al"}, "along_the_path": {"before": {"eV_against_the_top_on_the_structures_mesh": -0.78, "parting_Al1–C2_Å": 1.99, "bonded": "Al to 4 Al and 1 Ru; Cl to 1 Al"}, "top": {"eV_against_the_top_on_the_structures_mesh": 0.0, "parting_Al1–C2_Å": 2.58, "bonded": "Al to 3 Al and 1 Ru; C to 1 Al; Cl to 1 Al"}, "after": {"eV_against_the_top_on_the_structures_mesh": -0.47, "parting_Al1–C2_Å": 4.64, "bonded": "Al to 3 Al; C to 1 Al; Cl to 1 Al"}}, "at_the_top": {"bonds_to_the_slab_Å": {"Al1–Al(s)": [2.47, 2.92, 2.94], "Al1–Ru(s)": [3.14], "C2–Al(s)": [2.13], "Cl15–Al(s)": [2.52]}, "own_bonds_Å": {"C2–C5": 1.55, "C5–C7": 1.53, "C5–C11": 1.53, "Al1–Cl15": 2.33}, "bader_charge_e": -1.25, "bader_charges_e": {"Al1": 0.54, "C2": -0.67, "C5": 0.08, "C7": 0.03, "C11": 0.02, "Cl15": -0.91}, "work_function_eV": {"clean": 3.36, "with_it": 3.56}, "d_band_centre_of_the_bonded_atoms_when_clean_eV": -1.24, "largest_move_of_a_slab_atom_Å": 0.31, "wavenumbers_cm-1": "56i 48 63 67 78 84 93 122 151 213 238 248 295 345 361 389 506 569 786 878 919 939 1002 1057 1125 1150 1177 1234 1273 1341 1358 1369 1428 1430 1443 1449 2597 2710 2913 2927 2932 2973 2990 2993 2997", "structure_Å": "Al1 0.00 0.00 2.00; C2 1.40 -2.13 2.41; H3 0.47 -2.48 2.89; H4 1.63 -1.15 2.91; C5 2.55 -3.07 2.87; H6 3.22 -3.29 1.99; C7 3.47 -2.42 3.90; H8 4.30 -3.09 4.18; H9 3.91 -1.49 3.51; H10 2.91 -2.17 4.82; C11 2.02 -4.41 3.36; H12 1.45 -4.28 4.29; H13 1.34 -4.86 2.61; H14 2.84 -5.13 3.55; Cl15 0.72 2.13 2.58; Ru(s) 0.70 0.05 -1.06; Al(s) 0.34 2.22 0.10; Al(s) -1.51 -0.39 0.08; Al(s) 1.18 -2.06 0.30"}}, "run_times": ["a search for a fragment's poses with the learned potential PET-MAD (99 atoms): 790 s on 16 vCPUs (Intel Xeon).", "a search for a step's saddles with the learned potential PET-MAD (99 atoms): 1,674 s on 16 vCPUs (Intel Xeon).", "rev-vdW-DF2 search for a saddle and its ends in our DFT code, with the learned potential PET-MAD choosing the steps, 2 runs (99 atoms): 722 to 1,843 s each on 16 vCPUs (Intel Xeon).", "rev-vdW-DF2 relaxation of a slab in our DFT code (84 atoms): 28 s on 16 vCPUs (AMD EPYC).", "rev-vdW-DF2 single point on a slab in our DFT code, with a search for lower electronic states, 3 runs (84 to 99 atoms): 16 to 247 s each on 16 vCPUs (AMD EPYC).", "r²SCAN+rVV10 single point on a slab in our DFT code, with a search for lower electronic states, 2 runs (84 to 99 atoms): 105 to 191 s each on 16 vCPUs (AMD EPYC, Intel Xeon).", "optB88-vdW single point on a slab in our DFT code, with a search for lower electronic states, 2 runs (84 to 99 atoms): 30 to 50 s each on 16 vCPUs (AMD EPYC).", "RPBE single point on a slab in our DFT code, with a search for lower electronic states, 2 runs (84 to 99 atoms): 25 to 108 s each on 16 vCPUs (AMD EPYC, Intel Xeon).", "searches for saddles and their ends with a learned potential, and not DFT (99 atoms): 38 s on one shared H100.", "rev-vdW-DF2 force constants of an adsorbate by finite differences in our DFT code, 3 runs (99 atoms): 399 to 687 s each on 16 vCPUs (AMD EPYC)."]}